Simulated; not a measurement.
{"material": "SrGe on 6H-SiC(0001)", "family": "contacts to silicon carbide", "design": {"semiconductor": "6H-SiC", "face": "(0001)", "contact": "SrGe"}, "name": "SrGe on 6H-SiC(0001)", "semiconductor": "6H-SiC", "semiconductor_face": "(0001)", "contact": "SrGe", "contact_structure": "relaxed from COD 2311053", "contact_space_group": "Cmcm", "spin": "none, so any magnetic order is left out", "terminating_element": null, "segregated_element": null, "method": "Periodic cells of alternating semiconductor and contact, each with two interfaces and its own orientation of the contact, which takes the strain. The learned potential PET-MAD chose each cell's endings and arrangement. Our DFT code then relaxed all but the semiconductor's middle in r²SCAN (PAW, 480 eV). A barrier joins r²SCAN's Fermi level to the bulk's HSE06 band edges through the electrostatic potential in that middle, with spin–orbit coupling in the valence edge. It is the named face's, and the interface energy is the mean of that face's and the opposite one's. The interface energy is against the bulk semiconductor and the strained contact, whose strain energy is the learned potential's, at the chemical potentials given, which are in the middle of any range that is left free, and against the pure element for any added atoms. That with no reservoir has each cell at the potentials that favour it least, of those that the two crystals allow. A relaxation has settled once its forces are under 0.12 eV/Å and the next step promises under 0.03 eV, or once they are under 0.35 eV/Å and two steps have gained under 0.03 eV.", "check_against_measurements": {"summary": "This method failed its comparison with measurements on such contacts. Against 8 published barriers of cleanly laid or reacted contacts on bare 6H-SiC, it was 0.39 eV off (root mean square), and 0.18 eV too high on average. Seven more, on oxygen-covered 3C-SiC, were 0.71 eV too low. Over all 15, the difference between two contacts was 0.51 eV off, which is worse than the 0.41 eV of predicting none, and had the right sign in only 12 of 23 pairs that differ by 0.2 eV or more. Most compounds, and interface energies, are unchecked. The calculated gaps are 0.11 to 0.14 eV under the measured ones in Hara's thesis (Kyoto University). So these values are this method's, and aren't known to be a real contact's.", "properties": {}}, "notes": ["with one cell, the barrier is that of the arrangement found, and another search could give a different one", "on this polar face the barrier is rough, as the potential's slope in the semiconductor's middle is followed in a straight line to the face", "every interface is clean and at 0 K; the search lets the outer 3 to 4 Å of each crystal mix, which for a reactive metal can take up most or all of the contact, as that may be only 11 Å thick", "the search is short and can miss the lowest arrangement, and the barriers have no image lowering or band bending", "the k-mesh is shifted to leave out the zone's centre, so states at a band's very edge aren't sampled; a negative barrier means that the Fermi level lies in the band, and its size is rough", "VASP supplied the band edges' small steps from the k-mesh to the true extrema, and the spin–orbit shift", "the search could add or remove outer atoms, so the element that meets the contact needn't be the one that usually ends this face"], "electron_barrier_eV": 0.37, "hole_barrier_eV": 2.54, "hse06_band_gap_eV": 2.91, "interface_energy_J_per_m2": 1.89, "interface_energy_with_no_reservoir_J_per_m2": 2.55, "values_are": "means over the cells", "cells_without_a_result": 0, "barrier_standard_error_eV": 0.27, "barrier_standard_error_is": "from the 0.27 eV by which such a contact's cells usually scatter", "chemical_potentials_against_the_elements_eV": {"Si": -0.36, "C": -0.36, "Sr": -0.73, "Ge": -0.73}, "cells": [{"contact_face": "(010)", "contact_strains_percent": [-4.5, -4.5], "area_angstrom2": 73.8, "formula": "C72Ge18Si77Sr24", "electron_barrier_eV": 0.37, "hole_barrier_eV": 2.54, "interface_energy_J_per_m2": 1.89, "rough_electron_barrier_at_the_opposite_face_eV": 2.74, "k_mesh": [4, 4, 1], "largest_force_eV_per_angstrom": 0.074, "relaxation_settled": true, "thickest_mixed_layer_angstrom": 0.1, "contact_atoms": 42, "contact_atoms_over_3.6_angstrom_from_the_semiconductors": 29, "structure_from_the_learned_potential": {"lattice_angstrom": [[9.23, 0.0, 0.0], [-4.615, 7.993, 0.0], [-0.211, -2.779, 38.29]], "species": ["Sr", "Sr", "Sr", "Sr", "Sr", "Sr", "Sr", "Sr", "Si", "Si", "Si", "C", "C", "C", "C", "C", "C", "C", "C", "C", "Si", "Si", "Si", "Si", "Si", "Si", "Si", "Si", "Si", "C", "C", "C", "C", "C", "C", "C", "C", "C", "Si", "Si", "Si", "Si", "Si", "Si", "Si", "Si", "Si", "C", "C", "C", "C", "C", "C", "C", "C", "C", "Si", "Si", "Si", "Si", "Si", "Si", "Si", "Si", "Si", "C", "C", "C", "C", "C", "C", "C", "C", "C", "Si", "Si", "Si", "Si", "Si", "Si", "Si", "Si", "Si", "C", "C", "C", "C", "C", "C", "C", "C", "C", "Si", "Si", "Si", "Si", "Si", "Si", "Si", "Si", "Si", "C", "C", "C", "C", "C", "C", "C", "C", "C", "Si", "Si", "Si", "Si", "Si", "Si", "Si", "Si", "Si", "C", "C", "C", "C", "C", "C", "C", "C", "C", "Si", "Si", "Si", "Si", "Si", "Si", "Si", "Si", "Si", "C", "C", "C", "C", "C", "C", "C", "C", "C", "Si", "Si", "Si", "Si", "Si", "Si", "Si", "Si", "Si", "Si", "Si", "Ge", "Ge", "Sr", "Sr", "Sr", "Sr", "Sr", "Sr", "Sr", "Sr", "Ge", "Ge", "Ge", "Ge", "Ge", "Ge", "Ge", "Ge", "Sr", "Sr", "Sr", "Sr", "Sr", "Sr", "Sr", "Sr", "Ge", "Ge", "Ge", "Ge", "Ge", "Ge", "Ge", "Ge"], "cartesian_positions_angstrom": [[1.985, 2.926, -13.238], [7.758, 0.929, -13.205], [-0.352, 6.906, -13.044], [5.423, 4.912, -12.941], [2.401, 5.964, -10.09], [4.822, 1.762, -10.087], [-3.313, 8.467, -9.957], [-0.492, 3.557, -9.961], [-0.404, 6.871, -9.918], [5.086, 4.71, -9.858], [-2.268, 5.8, -9.153], [0.006, 7.11, -7.975], [4.623, 4.446, -7.913], [1.509, 4.445, -7.929], [3.065, 1.751, -7.93], [-0.004, 1.774, -7.936], [-1.592, 4.542, -7.789], [6.141, 1.794, -7.862], [3.085, 7.086, -7.861], [-3.016, 7.01, -7.789], [6.196, 0.025, -7.347], [7.662, 2.63, -7.296], [1.543, 2.669, -7.349], [3.107, 0.031, -7.247], [0.04, 5.341, -7.248], [9.184, -0.008, -7.298], [4.591, 2.633, -7.268], [3.037, 5.324, -7.269], [-3.154, 5.284, -7.032], [0.012, -0.002, -5.36], [7.695, 2.676, -5.36], [6.132, 5.317, -5.222], [-1.525, 7.992, -5.337], [1.538, 2.665, -5.367], [0.004, 5.342, -5.337], [1.53, 7.99, -5.376], [4.604, 2.674, -5.348], [3.079, 5.316, -5.347], [3.073, 7.106, -4.754], [6.151, 1.774, -4.754], [4.585, 4.424, -4.691], [-3.075, 7.124, -4.714], [0.009, 1.782, -4.754], [-1.522, 4.433, -4.713], [0.012, 7.113, -4.726], [3.067, 1.783, -4.74], [1.539, 4.43, -4.74], [3.077, 7.105, -2.831], [6.153, 1.776, -2.831], [4.615, 4.441, -2.831], [-3.077, 7.105, -2.831], [0.0, 1.776, -2.831], [-1.538, 4.441, -2.831], [0.0, 7.105, -2.831], [3.077, 1.776, -2.831], [1.538, 4.441, -2.831], [1.538, 6.217, -2.204], [4.615, 0.888, -2.204], [3.077, 3.553, -2.204], [4.615, 6.217, -2.204], [7.692, 0.888, -2.204], [6.153, 3.553, -2.204], [-1.538, 6.217, -2.204], [1.538, 0.888, -2.204], [0.0, 3.553, -2.204], [1.538, 6.217, -0.317], [4.615, 0.888, -0.317], [3.077, 3.553, -0.317], [4.615, 6.217, -0.317], [7.692, 0.888, -0.317], [6.153, 3.553, -0.317], [-1.538, 6.217, -0.317], [1.538, 0.888, -0.317], [0.0, 3.553, -0.317], [0.0, 0.0, 0.314], [7.692, 2.664, 0.314], [6.153, 5.329, 0.314], [-1.538, 7.993, 0.314], [1.538, 2.664, 0.314], [0.0, 5.329, 0.314], [1.538, 7.993, 0.314], [4.615, 2.664, 0.314], [3.077, 5.329, 0.314], [0.0, 0.0, 2.206], [7.692, 2.664, 2.206], [6.153, 5.329, 2.206], [-1.538, 7.993, 2.206], [1.538, 2.664, 2.206], [0.0, 5.329, 2.206], [1.538, 7.993, 2.206], [4.615, 2.664, 2.206], [3.077, 5.329, 2.206], [1.538, 6.217, 2.831], [4.615, 0.888, 2.831], [3.077, 3.553, 2.831], [4.615, 6.217, 2.831], [7.692, 0.888, 2.831], [6.153, 3.553, 2.831], [-1.538, 6.217, 2.831], [1.538, 0.888, 2.831], [0.0, 3.553, 2.831], [1.534, 6.218, 4.733], [4.612, 0.884, 4.732], [3.069, 3.549, 4.731], [4.616, 6.216, 4.727], [7.688, 0.888, 4.724], [6.153, 3.555, 4.726], [-1.535, 6.22, 4.715], [1.545, 0.897, 4.718], [0.009, 3.554, 4.718], [3.075, 7.102, 5.347], [6.148, 1.777, 5.347], [4.602, 4.433, 5.344], [-3.068, 7.118, 5.326], [0.001, 1.777, 5.329], [-1.523, 4.444, 5.326], [-0.008, 7.101, 5.365], [3.082, 1.774, 5.364], [1.537, 4.447, 5.364], [-1.513, 4.448, 7.207], [-3.06, 7.126, 7.208], [-0.002, 1.776, 7.213], [1.541, 4.453, 7.283], [3.087, 1.775, 7.284], [4.593, 4.43, 7.244], [-0.016, 7.098, 7.283], [3.074, 7.102, 7.245], [6.148, 1.778, 7.246], [6.156, 5.332, 7.736], [1.527, 2.66, 7.852], [1.527, 7.988, 7.86], [0.011, 0.0, 7.82], [-1.534, 2.677, 7.82], [-1.541, 7.999, 7.925], [0.002, 5.327, 7.924], [4.625, 2.663, 7.91], [3.079, 5.341, 7.91], [6.144, 5.325, 9.553], [1.511, 2.65, 9.722], [1.514, 7.982, 9.737], [0.025, -0.009, 9.706], [-1.535, 2.694, 9.704], [-1.548, 8.005, 9.922], [0.003, 5.318, 9.923], [3.088, 5.357, 9.906], [4.643, 2.663, 9.908], [-3.096, 7.007, 10.319], [-1.634, 4.477, 10.319], [-0.035, 1.759, 10.393], [1.573, 4.358, 10.486], [3.02, 1.851, 10.487], [4.692, 4.488, 10.421], [6.259, 1.723, 10.382], [3.08, 7.225, 10.382], [0.024, 7.123, 10.586], [6.09, 5.305, 12.286], [2.32, 3.124, 12.548], [7.81, 0.964, 12.395], [0.173, 7.215, 13.006], [5.135, 2.345, 13.292], [3.05, 5.957, 13.301], [1.798, 0.219, 13.337], [-0.46, 4.133, 13.334], [2.344, 3.138, 16.018], [0.054, 7.145, 16.006], [5.849, 5.162, 16.02], [8.05, 1.105, 15.935], [2.95, 6.126, 16.836], [5.233, 2.172, 16.836], [1.744, 0.156, 16.824], [-0.54, 4.111, 16.822], [1.202, 5.128, 18.435], [3.492, 1.156, 18.437], [4.655, 7.139, 18.445], [6.963, 3.143, 18.445], [6.376, 0.144, 19.243], [4.08, 4.142, 19.261], [0.604, 2.14, 19.246], [-1.683, 6.143, 19.248], [1.18, 5.128, 21.906], [3.509, 1.148, 21.916], [4.65, 7.134, 21.881], [6.95, 3.131, 21.934], [6.381, 0.134, 22.708], [4.071, 4.139, 22.715], [0.612, 2.141, 22.698], [-1.692, 6.132, 22.695], [0.038, 7.131, 24.311], [2.337, 3.148, 24.316], [8.104, 1.152, 24.309], [5.811, 5.13, 24.311]]}, "structure_relaxed_in_r2scan": {"lattice_angstrom": [[9.23, 0.0, 0.0], [-4.615, 7.993, 0.0], [-0.241, -2.795, 38.302]], "species": ["Sr", "Sr", "Sr", "Sr", "Sr", "Sr", "Sr", "Sr", "Si", "Si", "Si", "C", "C", "C", "C", "C", "C", "C", "C", "C", "Si", "Si", "Si", "Si", "Si", "Si", "Si", "Si", "Si", "C", "C", "C", "C", "C", "C", "C", "C", "C", "Si", "Si", "Si", "Si", "Si", "Si", "Si", "Si", "Si", "C", "C", "C", "C", "C", "C", "C", "C", "C", "Si", "Si", "Si", "Si", "Si", "Si", "Si", "Si", "Si", "C", "C", "C", "C", "C", "C", "C", "C", "C", "Si", "Si", "Si", "Si", "Si", "Si", "Si", "Si", "Si", "C", "C", "C", "C", "C", "C", "C", "C", "C", "Si", "Si", "Si", "Si", "Si", "Si", "Si", "Si", "Si", "C", "C", "C", "C", "C", "C", "C", "C", "C", "Si", "Si", "Si", "Si", "Si", "Si", "Si", "Si", "Si", "C", "C", "C", "C", "C", "C", "C", "C", "C", "Si", "Si", "Si", "Si", "Si", "Si", "Si", "Si", "Si", "C", "C", "C", "C", "C", "C", "C", "C", "C", "Si", "Si", "Si", "Si", "Si", "Si", "Si", "Si", "Si", "Si", "Si", "Ge", "Ge", "Sr", "Sr", "Sr", "Sr", "Sr", "Sr", "Sr", "Sr", "Ge", "Ge", "Ge", "Ge", "Ge", "Ge", "Ge", "Ge", "Sr", "Sr", "Sr", "Sr", "Sr", "Sr", "Sr", "Sr", "Ge", "Ge", "Ge", "Ge", "Ge", "Ge", "Ge", "Ge"], "cartesian_positions_angstrom": [[2.045, 2.956, -13.194], [7.79, 0.947, -13.166], [-0.334, 6.916, -13.009], [5.478, 4.937, -12.875], [2.395, 5.976, -10.044], [4.837, 1.747, -10.04], [-3.302, 8.492, -9.893], [-0.451, 3.552, -9.896], [-0.423, 6.86, -9.928], [5.061, 4.698, -9.846], [-2.275, 5.79, -9.164], [0.011, 7.113, -7.961], [4.616, 4.441, -7.906], [1.514, 4.442, -7.926], [3.065, 1.755, -7.924], [-0.003, 1.775, -7.92], [-1.594, 4.536, -7.805], [6.144, 1.793, -7.855], [3.086, 7.088, -7.859], [-3.023, 7.01, -7.806], [6.198, 0.026, -7.329], [7.661, 2.627, -7.282], [1.545, 2.67, -7.333], [3.112, 0.024, -7.249], [0.039, 5.35, -7.25], [9.18, -0.007, -7.283], [4.592, 2.638, -7.255], [3.041, 5.324, -7.256], [-3.154, 5.285, -7.041], [0.01, -0.002, -5.359], [7.695, 2.676, -5.358], [6.132, 5.318, -5.23], [-1.529, 7.989, -5.342], [1.539, 2.666, -5.368], [-0.0, 5.34, -5.342], [1.532, 7.991, -5.372], [4.603, 2.67, -5.343], [3.076, 5.316, -5.344], [3.073, 7.106, -4.75], [6.152, 1.774, -4.75], [4.586, 4.424, -4.696], [-3.078, 7.122, -4.714], [0.008, 1.781, -4.751], [-1.526, 4.432, -4.714], [0.012, 7.113, -4.728], [3.066, 1.781, -4.739], [1.537, 4.431, -4.739], [3.077, 7.105, -2.831], [6.153, 1.776, -2.831], [4.615, 4.441, -2.831], [-3.077, 7.105, -2.831], [0.0, 1.776, -2.831], [-1.538, 4.441, -2.831], [0.0, 7.105, -2.831], [3.077, 1.776, -2.831], [1.538, 4.441, -2.831], [1.538, 6.217, -2.204], [4.615, 0.888, -2.204], [3.077, 3.553, -2.204], [4.615, 6.217, -2.204], [7.692, 0.888, -2.204], [6.153, 3.553, -2.204], [-1.538, 6.217, -2.204], [1.538, 0.888, -2.204], [0.0, 3.553, -2.204], [1.538, 6.217, -0.317], [4.615, 0.888, -0.317], [3.077, 3.553, -0.317], [4.615, 6.217, -0.317], [7.692, 0.888, -0.317], [6.153, 3.553, -0.317], [-1.538, 6.217, -0.317], [1.538, 0.888, -0.317], [0.0, 3.553, -0.317], [0.0, 0.0, 0.314], [7.692, 2.664, 0.314], [6.153, 5.329, 0.314], [-1.538, 7.993, 0.314], [1.538, 2.664, 0.314], [0.0, 5.329, 0.314], [1.538, 7.993, 0.314], [4.615, 2.664, 0.314], [3.077, 5.329, 0.314], [0.0, 0.0, 2.206], [7.692, 2.664, 2.206], [6.153, 5.329, 2.206], [-1.538, 7.993, 2.206], [1.538, 2.664, 2.206], [0.0, 5.329, 2.206], [1.538, 7.993, 2.206], [4.615, 2.664, 2.206], [3.077, 5.329, 2.206], [1.538, 6.217, 2.831], [4.615, 0.888, 2.831], [3.077, 3.553, 2.831], [4.615, 6.217, 2.831], [7.692, 0.888, 2.831], [6.153, 3.553, 2.831], [-1.538, 6.217, 2.831], [1.538, 0.888, 2.831], [0.0, 3.553, 2.831], [1.535, 6.218, 4.74], [4.613, 0.886, 4.74], [3.07, 3.549, 4.736], [4.616, 6.216, 4.735], [7.688, 0.887, 4.732], [6.152, 3.555, 4.735], [-1.537, 6.219, 4.721], [1.543, 0.895, 4.726], [0.008, 3.553, 4.726], [3.076, 7.102, 5.351], [6.149, 1.778, 5.35], [4.6, 4.434, 5.346], [-3.069, 7.118, 5.33], [-0.001, 1.776, 5.334], [-1.524, 4.444, 5.328], [-0.01, 7.101, 5.36], [3.081, 1.774, 5.364], [1.538, 4.447, 5.362], [-1.519, 4.445, 7.212], [-3.064, 7.121, 7.214], [-0.004, 1.775, 7.222], [1.538, 4.45, 7.284], [3.084, 1.775, 7.286], [4.592, 4.429, 7.25], [-0.017, 7.096, 7.28], [3.072, 7.102, 7.254], [6.148, 1.777, 7.254], [6.151, 5.329, 7.752], [1.526, 2.659, 7.86], [1.524, 7.987, 7.867], [0.011, -0.002, 7.836], [-1.535, 2.678, 7.837], [-1.543, 7.997, 7.922], [-0.001, 5.324, 7.923], [4.625, 2.662, 7.918], [3.077, 5.341, 7.916], [6.14, 5.325, 9.568], [1.511, 2.651, 9.729], [1.515, 7.983, 9.738], [0.028, -0.005, 9.726], [-1.528, 2.695, 9.727], [-1.545, 8.002, 9.913], [0.002, 5.322, 9.913], [3.086, 5.359, 9.904], [4.644, 2.662, 9.908], [-3.095, 7.009, 10.333], [-1.634, 4.477, 10.333], [-0.029, 1.76, 10.416], [1.569, 4.365, 10.486], [3.023, 1.845, 10.487], [4.689, 4.486, 10.444], [6.254, 1.727, 10.391], [3.08, 7.218, 10.391], [0.029, 7.123, 10.566], [6.12, 5.309, 12.286], [2.306, 3.118, 12.543], [7.78, 0.95, 12.417], [0.146, 7.193, 12.982], [5.131, 2.339, 13.311], [3.058, 5.952, 13.314], [1.754, 0.211, 13.33], [-0.482, 4.094, 13.338], [2.352, 3.141, 16.006], [0.06, 7.15, 15.985], [5.876, 5.176, 15.964], [8.066, 1.114, 15.926], [2.958, 6.132, 16.814], [5.242, 2.174, 16.812], [1.759, 0.15, 16.804], [-0.532, 4.121, 16.804], [1.208, 5.129, 18.419], [3.499, 1.164, 18.422], [4.663, 7.145, 18.41], [6.971, 3.148, 18.415], [6.383, 0.142, 19.241], [4.091, 4.147, 19.258], [0.616, 2.143, 19.251], [-1.67, 6.151, 19.243], [1.183, 5.13, 21.858], [3.52, 1.158, 21.871], [4.66, 7.141, 21.848], [6.956, 3.138, 21.904], [6.385, 0.127, 22.69], [4.068, 4.146, 22.7], [0.625, 2.146, 22.683], [-1.684, 6.153, 22.679], [0.049, 7.132, 24.287], [2.345, 3.151, 24.295], [8.129, 1.125, 24.282], [5.8, 5.155, 24.284]]}}], "notes_on_the_results": {"notes": ["the search could add or remove atoms at the chemical potentials given, as if from a reservoir, and the interface energy includes what that gained; had the two crystals been their only source, with pure elements left over, the same cells would give 2.55 J/m², or less if those elements reacted in turn"]}, "run_times": ["structure search with the learned potential PET-MAD (191 atoms): 840 s on 16 vCPUs (AMD EPYC).", "r²SCAN relaxation in our DFT code (191 atoms): 147 s on 16 vCPUs (AMD EPYC).", "r²SCAN single point in our DFT code (191 atoms): 691 s on 16 vCPUs (AMD EPYC)."]}